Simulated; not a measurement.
{"step": "HBr* → Br* + H*", "covered_by": "Br*, 4 in the cell, or 3.6 a nm²", "face": "Mo(110)", "about": "Part of a network of reactions for the thermal atomic layer deposition of Mo on itself. The slab was cut from the crystal at rev-vdW-DF2's lattice (a = 3.149 Å), and is 6.7 Å thick, with its lowest 50% of atoms held. In rev-vdW-DF2's tests of this slab with Cl, CO and an adatom, a finer k-mesh than the energies' moved an energy of adsorption by up to 0.03 eV (1.5%), a wider cell (where the site was the same) by 0.02 eV (0.8%), and more held layers by 0.02 eV (0.9%), where the percentages are of those energies' mean size. ", "method": "Plane-wave PAW DFT in our DFT code. rev-vdW-DF2 made the structures and vibrations, from starts that learned potentials proposed, and r²SCAN+rVV10, optB88-vdW and RPBE are single points on those structures. optB88-vdW is close kin to rev-vdW-DF2, so their agreement shows little. RPBE has no dispersion, so it binds large fragments too weakly, to the slab and to each other. A star marks what is adsorbed. Energies are electronic, with no zero-point energy unless they say so. PET-MAD ran with D3 dispersion. The slab is Mo64, with its lowest 32 atoms held, in a cell of 1.12 nm² by 22.5 Å, with a dipole correction. Its k-mesh is 2×2 shifted for structures and 3×3 for energies, which are extrapolated from a Gaussian smearing of 0.2 eV. Each energy had a search for lower electronic states. rev-vdW-DF2's also tested for a magnet, and the other methods have spin only where it found one. In a bond or a structure the slab's atoms are marked (s) and the layer's (l), and z is from the slab's highest atom under the layer alone. Atoms count as bonded within 1.22 times the sum of their covalent radii plus 0.1 Å, and hollows of different stacking aren't told apart. Wavenumbers are with the slab held still, so by the reduced mass the stretch of a bond to one of its atoms is too low, by up to about half where that atom is much the lighter. The layer is held still too, so the stretch of a heavy atom's bond to one of its light atoms can be several times too low. The layer's copies are spectators, and whatever the equation names is added to them. Every structure has that same count, which stay whole on the slab but are arranged anew, and its energy is taken against the layer alone, as its own search arranged it, which needn't be the lowest way. What is added can squeeze the spectators into the rest of a small cell, which can cost more than on a wide face at this coverage. Only a metal atom that is added, bare or in a complex, may bond to spectators, and not if one of its ligands is their like. Any other bond to one counts as another species, and so as another step. Whether such a layer would form, or last at a process's temperature, isn't tested here. Each reactant and product is at its lowest found, in a cell of its own with the whole layer.", "the_layer_alone_in_rev-vdW-DF2": {"copies_by_their_bonds": {"Br to 3 Mo": 4}}, "search": "The learned potential PET-MAD began 18 scans and 40 guesses with the bonds half made, tried tops in 112 further arrangements of the spectators, and refined the lowest. DFT tried 3 of its lowest paths, and a lower one may exist. Moves between sites, of the spectators too, are taken to be faster than the step.", "known_errors": ["Against 15 barriers of small molecules on Ru, Rh, Ir and NiAl, derived from measurements (three are those of functionals that match molecular beams, one of them RPBE), the mean absolute error was 0.41 eV (46% of the mean size) in rev-vdW-DF2, 0.50 (55%) in r²SCAN+rVV10, 0.35 (39%) in optB88-vdW and 0.16 (18%) in RPBE. On average rev-vdW-DF2 put the 7 from the gas 0.56 eV (77%) too low, the 5 splittings on the surface 0.29 eV (31%) too low and the 3 recombinations 0.28 eV (22%) too high. In rev-vdW-DF2, 29 differences between them of over 0.2 eV (0.87 on average) were 58% off, and 86% had the right sign. So rev-vdW-DF2 missed our pass mark (0.2 eV and 25%, with differences under 50% off and 85% right in sign). RPBE met it. Trends between faces are barely tested. No measured case had a halogen, a precursor or a large ligand, or was on Mo or a silicide.", "That check is of clean faces. Among spectators only two values were checked, water's binding among O on Ru and CO's barrier to burning among O on Rh (with 0.44 of a layer, against the measured 0.5), and the mean absolute error was 0.18 eV (20% of the mean size) in rev-vdW-DF2, 0.33 (37%) in r²SCAN+rVV10, 0.18 (21%) in optB88-vdW and 0.27 (30%) in RPBE. These are too few for a pass.", "A lower arrangement may exist. A fragment that is no step's reactant has seldom had such a start.", "Of 161 random states and tops on covered faces, a search twice as long from another seed found one lower by over 0.1 eV for 29 (18%), by 1.12 eV at most, and only a higher one for 25. It found one for 1 of the 2 that had none.", "In 14 random cases with no spin in the narrower cells, VASP's r²SCAN+rVV10 gave the saddles' heights over their two ends within 0.008 eV of this program's on average (1.0% of their mean size), and 0.04 eV at worst."], "outcome": "The top is a saddle that was converged on DFT's forces, with a negative curvature along its mode. DFT relaxations from its two sides gave the structures before and after it. Those could stop at 0.05 eV/Å, so either may be a shelf and no true minimum. The saddle's mode hardly changes the reacting Br–H distance, so it's mainly another motion, such as a turn, a slide or an approach to the slab.", "top_above_the_reactants_eV": {"covered": {"rev-vdW-DF2": 0.02, "r²SCAN+rVV10": 0.02, "optB88-vdW": 0.02, "RPBE": 0.04, "range": "0.02 eV, of values near zero (0.00 eV without RPBE)"}, "clean": {"rev-vdW-DF2": 0.08, "r²SCAN+rVV10": 0.08, "optB88-vdW": 0.06, "RPBE": -0.02}}, "top_above_the_free_molecule_eV": {"covered": {"rev-vdW-DF2": -0.52, "r²SCAN+rVV10": -0.59, "optB88-vdW": -0.51, "RPBE": 0.17, "range": "0.76 eV, 170% of their mean size (0.08 eV without RPBE)", "signs": "differ, but only by RPBE's"}, "clean": {"rev-vdW-DF2": -0.44, "r²SCAN+rVV10": -0.5, "optB88-vdW": -0.45, "RPBE": 0.03}}, "top_above_the_products_eV": {"covered": {"rev-vdW-DF2": 2.34, "r²SCAN+rVV10": 2.56, "optB88-vdW": 2.34, "RPBE": 2.29, "range": "0.27 eV, 11% of their mean size (0.22 eV without RPBE)"}, "clean": {"rev-vdW-DF2": 2.64, "r²SCAN+rVV10": 2.86, "optB88-vdW": 2.62, "RPBE": 2.46}}, "reaction_energy_eV": {"covered": {"rev-vdW-DF2": -2.32, "r²SCAN+rVV10": -2.54, "optB88-vdW": -2.32, "RPBE": -2.25, "range": "0.29 eV, 12% of their mean size (0.22 eV without RPBE)", "signs": "agree"}, "clean": {"rev-vdW-DF2": -2.56, "r²SCAN+rVV10": -2.78, "optB88-vdW": -2.56, "RPBE": -2.48}}, "rise_of_the_top_from_the_clean_face_eV": {"rev-vdW-DF2": -0.08, "r²SCAN+rVV10": -0.09, "optB88-vdW": -0.06, "RPBE": 0.14, "range": "0.23 eV, of values near zero (0.03 eV without RPBE)", "signs": "differ, but only by RPBE's"}, "rates": {"about": "By transition-state theory, at kT/h over the highest in free energy of the top and the two sides, with no tunnelling, diffusion or count of equivalent paths. Where two fragments meet, a constant is per site, and is to be multiplied by both coverages. The adsorbate's atoms vibrate harmonically on a rigid slab, with imaginary modes and those under 50 cm⁻¹ raised to that, which understates the entropy of what is loosely bound. They leave out the layer's own vibrations and the entropy of its arrangements.", "°C": [200, 300, 400], "forward": {"rev-vdW-DF2_zero_point_change_to_the_top_eV": -0.03, "rev-vdW-DF2_prefactor_over_the_top_at_300_°C_per_s": "4.8e+12", "log10_rate_constant_per_s": {"rev-vdW-DF2": [12.8, 12.8, 12.8], "r²SCAN+rVV10": [12.7, 12.8, 12.8], "optB88-vdW": [12.7, 12.7, 12.8], "RPBE": [12.6, 12.6, 12.7], "range": [0.2, 0.2, 0.1], "range_without_RPBE": [0.1, 0.1, 0.0]}}, "backward": {"rev-vdW-DF2_zero_point_change_to_the_top_eV": -0.05, "rev-vdW-DF2_prefactor_over_the_top_at_300_°C_per_s": "2.7e+13", "log10_rate_constant_per_s": {"rev-vdW-DF2": [-11.0, -6.7, -3.6], "r²SCAN+rVV10": [-13.4, -8.7, -5.3], "optB88-vdW": [-11.1, -6.7, -3.7], "RPBE": [-10.5, -6.3, -3.3], "range": [2.9, 2.4, 2.0], "range_without_RPBE": [2.4, 2.0, 1.7]}}, "from_the_gas": {"about": "Of an ideal gas that is trapped at every collision, and then either leaves or takes this step, on 15 sites a nm². It assumes a free way to where the path begins, which may be a ready hole in the layer, so the real chance may be orders of magnitude lower.", "collisions_per_site_and_s_at_10_Pa": [9000.0, 8200.0, 7500.0], "log10_chance_per_collision_if_the_way_in_is_free": {"rev-vdW-DF2": [0.0, 0.0, 0.0], "r²SCAN+rVV10": [0.0, 0.0, 0.0], "optB88-vdW": [0.0, 0.0, 0.0], "RPBE": [-4.0, -3.7, -3.4], "range": [4.0, 3.7, 3.4], "range_without_RPBE": [0.0, 0.0, 0.0]}}}, "in_rev-vdW-DF2": {"apart": {"HBr*": "Br to 2 Mo", "Br*": "Br to 3 Mo", "H*": "H to 3 Mo"}, "along_the_path": {"before": {"eV_against_the_top_on_the_structures_mesh": -0.01, "parting_Br1–H2_Å": 1.51, "bonded": "Br to 2 Mo"}, "top": {"eV_against_the_top_on_the_structures_mesh": 0.0, "parting_Br1–H2_Å": 1.52, "bonded": "Br to 2 Mo"}, "after": {"eV_against_the_top_on_the_structures_mesh": -2.28, "parting_Br1–H2_Å": 2.91, "bonded": "Br to 3 Mo; H to 3 Mo"}}, "at_the_top": {"bonds_to_the_slab_Å": {"Br1–Mo(s)": [2.73, 2.75]}, "own_bonds_Å": {"Br1–H2": 1.52}, "bader_charge_e": -0.08, "bader_charges_e": {"Br1": -0.18, "H2": 0.1}, "work_function_eV": {"the_layer_alone": 4.43, "with_it": 4.19}, "wavenumbers_cm-1": "260i 66 80 108 404 1688", "to_the_nearest_spectators_Å": ["H2–Br(l) 2.95", "Br1–Br(l) 3.92", "Br1–Br(l) 4.12"], "structure_Å": "Br1 0.00 0.00 2.35; H2 -0.16 1.49 2.61; Mo(s) -1.35 0.06 -0.04; Mo(s) 1.32 0.05 -0.04; Br(l) 1.93 3.50 2.08; Br(l) -1.94 -3.40 2.07; Br(l) 3.76 -1.65 2.09"}}, "notes": ["On the clean face, the saddle's mode hardly changes the reacting Br–H distance, so it's mainly another motion, such as a turn, a slide or an approach to the slab.", "In RPBE the reactant lies above the free molecule at this structure, so barriers and rates from that state mean little there."], "doubts": ["The barrier to getting through the layer from the gas has no estimate here, and may be what limits this step."], "run_times": ["a search for a fragment's layers with the learned potential PET-MAD (78 atoms): 1,186 s on 16 vCPUs (AMD EPYC).", "anneals by molecular dynamics, and relaxations with a learned potential, and not DFT (68 atoms): 87 s on one shared H100.", "relaxations with a learned potential, and not DFT (68 atoms): 1 s on one shared H100.", "rev-vdW-DF2 relaxation of a slab in our DFT code, 5 runs (68 atoms): 43 to 48 s each on 16 vCPUs (AMD EPYC).", "rev-vdW-DF2 single point on a slab in our DFT code, with a search for lower electronic states, 3 runs (68 to 70 atoms): 23 to 235 s each on 16 vCPUs (AMD EPYC).", "a search for a fragment's poses with the learned potential PET-MAD (66 atoms): 82 s on 16 vCPUs (AMD EPYC).", "a search for a step's saddles with the learned potential PET-MAD, 2 runs (66 to 70 atoms): 955 to 992 s each on 16 vCPUs (AMD EPYC).", "a search for a fragment's poses among spectators with the learned potential PET-MAD (70 atoms): 193 s on 16 vCPUs (Intel Xeon).", "rev-vdW-DF2 search for a saddle and its ends in our DFT code, with the learned potential PET-MAD choosing the steps (70 atoms): 614 s on 16 vCPUs (AMD EPYC).", "r²SCAN+rVV10 single point on a slab in our DFT code, with a search for lower electronic states, 2 runs (68 to 70 atoms): 98 to 192 s each on 16 vCPUs (AMD EPYC, Intel Xeon).", "optB88-vdW single point on a slab in our DFT code, with a search for lower electronic states, 2 runs (68 to 70 atoms): 29 to 48 s each on 16 vCPUs (AMD EPYC).", "RPBE single point on a slab in our DFT code, with a search for lower electronic states, 2 runs (68 to 70 atoms): 28 to 38 s each on 16 vCPUs (AMD EPYC).", "rev-vdW-DF2 force constants of an adsorbate by finite differences in our DFT code (70 atoms): 210 s on 16 vCPUs (Intel Xeon)."]}